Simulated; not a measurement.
{"formula": "Tl3Ho2ScSe6", "space_group": "C2/m", "property": "refractive index and optical absorption", "method": {"name": "r²SCAN+rVV10 by independent particles, moved to HSE06's gap, without excitons, local fields, phonons or spin–orbit coupling", "program": "our DFT code", "known_error": "We have no test with 4f electrons held in the core, and in our tests on 54 other crystals with direct gaps over 1.2 eV, it missed the refractive index measured below the gap by 3% on average."}, "notes": ["If p, d or f levels of Tl form a band edge, spin–orbit coupling mixes them, which can brighten a weak or forbidden transition, though not one that parity forbids, and can shrink the spread between polarisations. The 4f electrons of Ho are held in the core, so every transition from or to them is missing, and the real crystal can absorb light below these onsets.", "The onsets share the error of HSE06's gap. In our tests on six semiconductors with 4f electrons in the core, HSE06's gap was narrower than the measured one, mostly an edge of absorption, by 0.35 eV on average and by up to 0.6.", "Coordinates of k are in the reciprocal axes of the conventional cell.", "The remaining notes are on the crystal's structure and ground state.", "Ho is calculated as trivalent, with its 4f electrons held in the core, so their moment and levels are left out. Its PAW file is pslibrary's, regenerated with an added f projector that was set by agreement with VASP.", "Without spin–orbit coupling, a narrow gap in r²SCAN+rVV10 of a compound of Sb, Te, Hg or Tl can be too wide as well as too narrow.", "The ground state's values with spin–orbit coupling are our DFT code's without it, plus the changes that VASP finds in r²SCAN, since our DFT code can't add it with our PAW files that hold 4f electrons in the core."], "caution": "Some of these results are doubtful; see the notes after them.", "values": {"refractive_index_at_long_wavelengths": 2.79, "electronic_permittivity": 7.81, "refractive_index_at_589_nm": 3.09, "refractive_index_at_589_nm_by_polarisation": {"along a": 3.03, "along b": 3.03, "perpendicular to the ab plane": 3.21}, "birefringence_at_long_wavelengths": 0.122, "birefringence_at_589_nm": 0.179, "abbe_number": null, "onset_of_direct_absorption_at_1_per_μm_eV": 2.57, "onset_above_band_gap_eV": 1.11, "onset_of_direct_absorption_at_10_per_μm_eV": 3.18, "direct_absorption_at_589_nm_per_μm": 0.067, "efficiency_of_an_ideal_solar_cell_0.5_μm_thick_by_direct_absorption_percent": 7.5}, "structure": {"cell": {"a": 7.018, "b": 12.149, "c": 8.032, "beta": 106.92}, "sites": [["Tl", "2a", 0, 0, 0], ["Tl", "4g", 0, 0.3301, 0], ["Ho", "4h", 0, 0.1663, 0.5], ["Sc", "2d", 0, 0.5, 0.5], ["Se", "4i", 0.2453, 0, 0.704], ["Se", "8j", 0.2282, 0.3388, 0.7006]], "relaxed_in": "r²SCAN+rVV10", "starting_structure": "a calculated one from the Alexandria database"}, "ground_state": {"method": "r²SCAN+rVV10", "program": "our DFT code", "energy_above_hull_meV_per_atom": 4, "magnetic_order_without_4f_moments": "none"}, "notes_on_the_results": {"notes": ["Every transition is moved up by 0.38 eV, which makes the least direct gap 1.96 eV, as in HSE06. The band gap in HSE06 is 1.47 eV, and without phonons nothing is absorbed between the two.", "The transition across r²SCAN+rVV10's least direct gap, at the zone-boundary point k = (0, 0, 0.5), is weak: its Kane energy 2|p|²/m is 0.08 eV, as a mean over polarisations. The first transition at that point whose mean Kane energy is 1 eV or more lies 0.92 eV higher.", "Direct absorption that is under 1 per μm, but can still matter in a thick piece, begins at the least direct gap of 1.96 eV.", "Some polarisation reaches 1 per μm at 2.34 eV, and at 2.77 eV all of them do, a spread of 0.43 eV. The first polarisation lies nearly perpendicular to the ab plane and the last along b, 90° apart.", "Up to 9 eV, the mean ε₂, smoothed by 0.1 eV, has a peak of 16 at 4.7 eV.", "Light of 589 nm lies above the direct gap, so the index there is the real part of a complex one, which we haven't tested and which can change fast with the wavelength. The mean index rises by 0.2886 from 656 to 486 nm, for an Abbe number of 7.3, which doesn't count, since the crystal absorbs at or near those wavelengths.", "Sunlight (AM1.5G) offers 30.2 mA/cm² above the band gap of 1.47 eV, of which a film 500 nm thick on a mirror, with no reflection at its front, absorbs 7.2 by direct transitions. With only the radiative loss of a perfect absorber with that gap, a film's efficiency would be 7.5%. With so indirect a gap a real film also absorbs with a phonon's help, as silicon does, and could be far more efficient.", "Spin–orbit coupling, which is left out, narrows the least direct gap by an estimated 0.17 eV, and may move the onsets by as much. The absorption at 589 nm could then be much stronger."]}, "run_times": {"this_property": ["Our DFT code, HSE06 single point with band energies (12 atoms, 48 k-points, bands at 5 k-points): 3.9 min on 16 vCPUs (Intel Xeon).", "Our DFT code, r²SCAN+rVV10 single point with independent-particle optics (12 atoms, 60 k-points, 30-point k-mesh for the optics, 158 bands, k·p interpolation between the k-points): 2.5 min on 4 vCPUs (Intel Xeon).", "Our DFT code, r²SCAN+rVV10 single point with independent-particle optics (12 atoms, 60 k-points, 1 k-point for the optics, 38 empty bands): 73 s on 4 vCPUs (Intel Xeon).", "Together these used 76 vCPU-minutes."]}}